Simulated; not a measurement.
{"formula": "Ti3Mo3Ge2Si", "space_group": "P-62m", "property": "phonon-limited electrical resistivity", "method": {"name": "Harmonic phonons and their coupling to the electrons by linear response in r²SCAN, without spin–orbit coupling, and then the Boltzmann equation, whose result our own script scales to the converged plasma energy", "program": "dft", "known_error": "In our tests it gave 0.35 to 1.6 times the measured resistivities of 37 compounds, and typically 0.85 times."}, "notes": ["Ge and Si are ordered here on sites with like surroundings, over which a real sample may mix them at random. The resistivity is the ordered model's. Scattering by disorder is left out, and can far outweigh the phonons', so the disordered alloy's may be many times higher.", "The mesh of phonons stands for a supercell 13 Å wide. The electrons' smearing of 0.4 eV, with which the phonons were calculated, can hide a weak charge-density wave. For the sums over the Fermi surface, the phonons and their coupling were interpolated onto a much denser mesh.", "The resistivity that is given without an axis is the inverse of the conductivity's mean over directions, the mean free path is a mean too, and the plasma energy a root mean square.", "Spin fluctuations are left out, and if they are strong here they would add to the resistivity.", "In our tests on 20 superconductors, λ in r²SCAN was typically 1.5 times the value inferred from experiment."], "caution": "Some of these results are doubtful; see the notes after them.", "structure": {"cell": {"a": 6.997, "c": 3.27}, "sites": [["Ti", "3f", 0.3818, 0, 0], ["Mo", "3g", 0.7397, 0, 0.5], ["Ge", "2d", "1/3", "2/3", 0.5], ["Si", "1a", 0, 0, 0]], "relaxed_in": "r²SCAN", "starting_structure": "a guess, made by putting other elements into another crystal's structure, and relaxing or resizing it with learned potentials"}, "values": {"resistivity_300K_microohm_cm": 110, "resistivity_by_axis_300K_microohm_cm": {"a": 200, "c": 60}, "resistivity_rise_300K_percent_per_K": 0.37, "resistivity_77K_microohm_cm": 15, "resistivity_of_8nm_wire_along_best_of_three_axes_300K_microohm_cm": 66, "current_weighted_mean_free_path_300K_nm": 1.5, "drude_lifetime_300K_fs": 4.6, "electronic_thermal_conductivity_by_wiedemann_franz_300K_W_per_m_K": 6.5, "plasma_energy_eV": 3.1, "plasma_energy_by_axis_eV": {"a": 2.4, "c": 4.1}, "root_mean_square_fermi_speed_1e6_m_per_s": 0.26, "states_of_both_spins_at_fermi_level_per_eV_per_atom": 0.84, "electron_phonon_coupling_lambda": 1.1, "transport_electron_phonon_coupling": 1.04, "phonon_energy_below_which_half_of_the_transport_coupling_lies_meV": 20, "phonon_energy_below_which_half_of_the_resistivity_at_77K_lies_meV": 17}, "ground_state": {"method": "r²SCAN", "program": "dft", "energy_above_hull_meV_per_atom": 25, "magnetic_order": "none"}, "notes_on_the_results": {"notes": ["The density of states is averaged over much less than 0.1 eV, and a mean over that range differs from it.", "In μΩ cm, the resistivity is 1207 times the transport coupling, λ_tr, over the square of the plasma energy in eV, times 0.94 for how fully 300 K excites the phonons, and times 0.89 for the rest: the current favours the states that scatter least, and the bands change within kT of the Fermi level. The rise with temperature and the value at 77 K are by Ziman's formula, which at 77 K lay 10 to 80% above the full Boltzmann equation in our tests.", "The mean free path is so short that a real crystal's resistivity would begin to saturate, below the value given. The wire is a square one along c, the best of three directions at right angles, whose walls scatter every electron diffusely. Wires in other directions may differ: in our two tests on cubic metals, they gave up to 7% more in NiAl, and about twice as much in ReO₃.", "The mean free path isn't scaled to the converged plasma energy, and its convergence with the mesh for the Fermi surface wasn't checked. With an eighth of the points on the mesh for the Fermi surface, the resistivity comes out within 1%, and the wire's differs by 1%. The density of states on the mesh for the Fermi surface is 4% above the converged one, so λ is probably about as much too high. The figure that is given for the states at the Fermi level is the converged one, and not the mesh's. The phonons' own mesh wasn't refined."]}, "run_times": {"this_property": ["r²SCAN single point, 2 runs (9 atoms): 10 s (112 k-points) and 23 s (735 k-points) on 4 vCPUs (Intel Xeon).", "r²SCAN relaxation (9 atoms, 324 k-points, 5 steps): 18 s on 4 vCPUs (Intel Xeon).", "r²SCAN DFPT electron–phonon coupling with its ground state, Boltzmann resistivity and Eliashberg equations (9 atoms, 432 k-points, 16-point q-mesh, 5,488-point fine k- and q-mesh): 12 min on 60 vCPUs (Intel Xeon).", "Together these used 12 vCPU-hours."]}}